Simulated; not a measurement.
{"material": "amorphous Y₀.₈Ga₀.₂O₁.₅ on 4H-SiC", "family": "amorphous insulators on GaN and silicon carbide", "design": {"channel": "4H-SiC", "host": "Y", "guest": "Ga", "share": 0.2, "nitrogen": 0}, "what": "one periodic stack of amorphous Y₀.₈Ga₀.₂O₁.₅ and 4H-SiC(0001), with two interfaces", "formula": "Ga8Y32C120H24O72Si120", "method": "Quenched from the melt with the learned potential PET-MAD, and partly relaxed in r²SCAN with the channel's inner planes held. The barriers use this stack's line-up, HSE06 edges for the channel, and dielectric-dependent PBE0 edges for the vibrating glass. The channel is two mirrored halves, whose backs are capped with hydrogen and face each other across a gap.", "check_against_measurements": {"summary": "Barriers for holes were compared with 18 photoemission values from three groups, mostly of simple oxides on GaN. A change of insulator within one group's values was 0.63 eV off, against 1.03 eV for predicting no change, but among the metal oxides alone it was hardly better than predicting no change. Barriers for electrons failed the same check (1.6 eV off, no better than no change), and oxynitrides, the interface's own dipole and the other properties are unchecked.", "properties": {"barrier for holes": {"bar": "missed, with an error in a change of 0.63 eV, where 0.5 was allowed and predicting no change gives 1.03", "least_change_taken_as_resolved": "0.65 eV"}}, "failed": {"barrier for electrons": "an error in a change of 1.63 eV, against a bar of 0.50 and 1.60 for predicting no change"}}, "known_limit": "Against 12 measured cases on GaN and SiC, ten of this method's conduction edges were within about 0.8 eV, as often high as low. MgO's was about 3 eV too low, and that of an oxide of Al and Ti 1.5 eV too high. So a change in the barrier for electrons between insulators was no better than predicting none.", "caveats": ["By our own rule, a cell is partly crystallised if its cations' strongest Bragg peak is over half a perfect crystal's. Glassy ones have 0.15 to 0.4 of it, and some lie between.", "The hybrid's gaps of these glasses can miss those of real films by about 2 eV either way. Silica's is 9.9 eV against a measured 8.9 (Afanas'ev and Stesmans, 2000), and MgO's barriers on GaN are 2.3 eV for holes and 0.1 for electrons, against a measured 1.2 and 2.8 (Supardan and colleagues, 2019)."], "quench_ps": 13.8, "partly_crystallised": false, "strongest_bragg_peak_of_the_cations": 0.314, "barriers_ev": {"electrons": -0.598, "holes": 2.996}, "r2scan_gap_at_one_k_point_ev": 1.473, "largest_force_left_ev_angstrom": 0.056, "structure_from_learned_potential": {"lattice_angstrom": [[9.228, 5.328, 0.0], [-9.228, 5.328, 0.0], [0.0, 0.0, 46.904]], "sites_fractional": [["Si", 0.0003, 0.509, 0.5844], ["Si", 0.1644, 0.8373, 0.5846], ["Si", 0.0001, 0.0068, 0.5847], ["Si", 0.1619, 0.3367, 0.5836], ["Si", 0.3342, 0.6668, 0.5841], ["Si", 0.3344, 0.1706, 0.586], ["Si", 0.4953, 0.4974, 0.5841], ["Si", 0.6632, 0.8344, 0.5841], ["Si", 0.5007, 0.003, 0.5845], ["Si", 0.6676, 0.3362, 0.5856], ["Si", 0.8286, 0.6691, 0.5854], ["Si", 0.832, 0.168, 0.5833], ["C", 0.1686, 0.6724, 0.571], ["C", 0.3329, 0.0033, 0.5719], ["C", 0.1681, 0.1709, 0.5714], ["C", 0.3312, 0.5, 0.5704], ["C", 0.4989, 0.8362, 0.5706], ["C", 0.4999, 0.3336, 0.5713], ["C", 0.6625, 0.6666, 0.5712], ["C", 0.8318, 0.0009, 0.5707], ["C", 0.6656, 0.1689, 0.5709], ["C", 0.8312, 0.5042, 0.5715], ["C", 0.9972, 0.8358, 0.5717], ["C", 0.9969, 0.3376, 0.5706], ["Si", 0.1671, 0.6679, 0.5308], ["Si", 0.3332, 0.0007, 0.5311], ["Si", 0.1673, 0.1674, 0.5309], ["Si", 0.333, 0.4999, 0.5305], ["Si", 0.4998, 0.8339, 0.5306], ["Si", 0.4999, 0.333, 0.531], ["Si", 0.666, 0.6664, 0.5308], ["Si", 0.8331, 1.0, 0.5306], ["Si", 0.6663, 0.1671, 0.5307], ["Si", 0.8326, 0.5007, 0.5311], ["Si", 0.9992, 0.8334, 0.531], ["Si", 0.9994, 0.3342, 0.5305], ["C", 0.1667, 0.5, 0.5173], ["C", 0.3333, 0.8333, 0.5173], ["C", 0.1667, 1.0, 0.5173], ["C", 0.3333, 0.3333, 0.5173], ["C", 0.5, 0.6667, 0.5173], ["C", 0.5, 0.1667, 0.5173], ["C", 0.6667, 0.5, 0.5173], ["C", 0.8333, 0.8333, 0.5173], ["C", 0.6667, 1.0, 0.5173], ["C", 0.8333, 0.3333, 0.5173], ["C", 0.0, 0.6667, 0.5173], ["C", 0.0, 0.1667, 0.5173], ["Si", 0.1667, 0.5, 0.4769], ["Si", 0.3333, 0.8333, 0.4769], ["Si", 0.1667, 1.0, 0.4769], ["Si", 0.3333, 0.3333, 0.4769], ["Si", 0.5, 0.6667, 0.4769], ["Si", 0.5, 0.1667, 0.4769], ["Si", 0.6667, 0.5, 0.4769], ["Si", 0.8333, 0.8333, 0.4769], ["Si", 0.6667, 1.0, 0.4769], ["Si", 0.8333, 0.3333, 0.4769], ["Si", 0.0, 0.6667, 0.4769], ["Si", 0.0, 0.1667, 0.4769], ["C", 0.1667, 0.6667, 0.4634], ["C", 0.3333, 0.0, 0.4634], ["C", 0.1667, 0.1667, 0.4634], ["C", 0.3333, 0.5, 0.4634], ["C", 0.5, 0.8333, 0.4634], ["C", 0.5, 0.3333, 0.4634], ["C", 0.6667, 0.6667, 0.4634], ["C", 0.8333, 0.0, 0.4634], ["C", 0.6667, 0.1667, 0.4634], ["C", 0.8333, 0.5, 0.4634], ["C", 0.0, 0.8333, 0.4634], ["C", 0.0, 0.3333, 0.4634], ["Si", 0.1667, 0.6667, 0.4232], ["Si", 0.3333, 0.0, 0.4232], ["Si", 0.1667, 0.1667, 0.4232], ["Si", 0.3333, 0.5, 0.4232], ["Si", 0.5, 0.8333, 0.4232], ["Si", 0.5, 0.3333, 0.4232], ["Si", 0.6667, 0.6667, 0.4232], ["Si", 0.8333, 0.0, 0.4232], ["Si", 0.6667, 0.1667, 0.4232], ["Si", 0.8333, 0.5, 0.4232], ["Si", 0.0, 0.8333, 0.4232], ["Si", 0.0, 0.3333, 0.4232], ["C", 1.0, 0.5, 0.4099], ["C", 0.1667, 0.8333, 0.4099], ["C", 0.0, 0.0, 0.4099], ["C", 0.1667, 0.3333, 0.4099], ["C", 0.3333, 0.6667, 0.4099], ["C", 0.3333, 0.1667, 0.4099], ["C", 0.5, 0.5, 0.4099], ["C", 0.6667, 0.8333, 0.4099], ["C", 0.5, 1.0, 0.4099], ["C", 0.6667, 0.3333, 0.4099], ["C", 0.8333, 0.6667, 0.4099], ["C", 0.8333, 0.1667, 0.4099], ["Si", 1.0, 0.5, 0.3695], ["Si", 0.1667, 0.8333, 0.3695], ["Si", 0.0, 0.0, 0.3695], ["Si", 0.1667, 0.3333, 0.3695], ["Si", 0.3333, 0.6667, 0.3695], ["Si", 0.3333, 0.1667, 0.3695], ["Si", 0.5, 0.5, 0.3695], ["Si", 0.6667, 0.8333, 0.3695], ["Si", 0.5, 1.0, 0.3695], ["Si", 0.6667, 0.3333, 0.3695], ["Si", 0.8333, 0.6667, 0.3695], ["Si", 0.8333, 0.1667, 0.3695], ["C", 0.1667, 0.6667, 0.3561], ["C", 0.3333, 0.0, 0.3561], ["C", 0.1667, 0.1667, 0.3561], ["C", 0.3333, 0.5, 0.3561], ["C", 0.5, 0.8333, 0.3561], ["C", 0.5, 0.3333, 0.3561], ["C", 0.6667, 0.6667, 0.3561], ["C", 0.8333, 0.0, 0.3561], ["C", 0.6667, 0.1667, 0.3561], ["C", 0.8333, 0.5, 0.3561], ["C", 0.0, 0.8333, 0.3561], ["C", 0.0, 0.3333, 0.3561], ["H", 0.1667, 0.6667, 0.3333], ["H", 0.3333, 0.0, 0.3333], ["H", 0.1667, 0.1667, 0.3333], ["H", 0.3333, 0.5, 0.3333], ["H", 0.5, 0.8333, 0.3333], ["H", 0.5, 0.3333, 0.3333], ["H", 0.6667, 0.6667, 0.3333], ["H", 0.8333, 0.0, 0.3333], ["H", 0.6667, 0.1667, 0.3333], ["H", 0.8333, 0.5, 0.3333], ["H", 0.0, 0.8333, 0.3333], ["H", 0.0, 0.3333, 0.3333], ["Si", 0.0026, 0.5009, 0.0004], ["Si", 0.1674, 0.8369, 0.9996], ["Si", 0.0002, 0.0017, 0.9991], ["Si", 0.1671, 0.3336, 1.0], ["Si", 0.3364, 0.667, 0.0005], ["Si", 0.3311, 0.1639, 0.9999], ["Si", 0.4986, 0.4985, 0.9994], ["Si", 0.6679, 0.831, 0.999], ["Si", 0.5, 0.0001, 0.9983], ["Si", 0.6625, 0.3292, 0.0003], ["Si", 0.8353, 0.6656, 0.0003], ["Si", 0.8317, 0.1633, 0.9998], ["C", 0.1685, 0.668, 0.0132], ["C", 0.3348, 0.9996, 0.0133], ["C", 0.1658, 0.1666, 0.0133], ["C", 0.3336, 0.4994, 0.0135], ["C", 0.5026, 0.8342, 0.0127], ["C", 0.4988, 0.3329, 0.0134], ["C", 0.6668, 0.6647, 0.0129], ["C", 0.8321, 0.9983, 0.0131], ["C", 0.6665, 0.1651, 0.013], ["C", 0.8329, 0.4974, 0.013], ["C", 0.9998, 0.8341, 0.0133], ["C", 0.9987, 0.3317, 0.013], ["Si", 0.1672, 0.6672, 0.0535], ["Si", 0.3337, 0.9999, 0.0534], ["Si", 0.1664, 0.1665, 0.0534], ["Si", 0.3335, 0.4997, 0.0536], ["Si", 0.5007, 0.8339, 0.0532], ["Si", 0.4998, 0.3334, 0.0535], ["Si", 0.6666, 0.6664, 0.0534], ["Si", 0.8329, 0.9995, 0.0534], ["Si", 0.6664, 0.1661, 0.0534], ["Si", 0.8333, 0.4995, 0.0536], ["Si", 0.0001, 0.8339, 0.0534], ["Si", 0.9996, 0.3328, 0.0535], ["C", 0.1667, 0.5, 0.067], ["C", 0.3333, 0.8333, 0.067], ["C", 0.1667, 1.0, 0.067], ["C", 0.3333, 0.3333, 0.067], ["C", 0.5, 0.6667, 0.067], ["C", 0.5, 0.1667, 0.067], ["C", 0.6667, 0.5, 0.067], ["C", 0.8333, 0.8333, 0.067], ["C", 0.6667, 1.0, 0.067], ["C", 0.8333, 0.3333, 0.067], ["C", 0.0, 0.6667, 0.067], ["C", 0.0, 0.1667, 0.067], ["Si", 0.1667, 0.5, 0.1074], ["Si", 0.3333, 0.8333, 0.1074], ["Si", 0.1667, 1.0, 0.1074], ["Si", 0.3333, 0.3333, 0.1074], ["Si", 0.5, 0.6667, 0.1074], ["Si", 0.5, 0.1667, 0.1074], ["Si", 0.6667, 0.5, 0.1074], ["Si", 0.8333, 0.8333, 0.1074], ["Si", 0.6667, 1.0, 0.1074], ["Si", 0.8333, 0.3333, 0.1074], ["Si", 0.0, 0.6667, 0.1074], ["Si", 0.0, 0.1667, 0.1074], ["C", 0.1667, 0.6667, 0.1208], ["C", 0.3333, 0.0, 0.1208], ["C", 0.1667, 0.1667, 0.1208], ["C", 0.3333, 0.5, 0.1208], ["C", 0.5, 0.8333, 0.1208], ["C", 0.5, 0.3333, 0.1208], ["C", 0.6667, 0.6667, 0.1208], ["C", 0.8333, 0.0, 0.1208], ["C", 0.6667, 0.1667, 0.1208], ["C", 0.8333, 0.5, 0.1208], ["C", 0.0, 0.8333, 0.1208], ["C", 0.0, 0.3333, 0.1208], ["Si", 0.1667, 0.6667, 0.1611], ["Si", 0.3333, 0.0, 0.1611], ["Si", 0.1667, 0.1667, 0.1611], ["Si", 0.3333, 0.5, 0.1611], ["Si", 0.5, 0.8333, 0.1611], ["Si", 0.5, 0.3333, 0.1611], ["Si", 0.6667, 0.6667, 0.1611], ["Si", 0.8333, 0.0, 0.1611], ["Si", 0.6667, 0.1667, 0.1611], ["Si", 0.8333, 0.5, 0.1611], ["Si", 0.0, 0.8333, 0.1611], ["Si", 0.0, 0.3333, 0.1611], ["C", 1.0, 0.5, 0.1743], ["C", 0.1667, 0.8333, 0.1743], ["C", 0.0, 0.0, 0.1743], ["C", 0.1667, 0.3333, 0.1743], ["C", 0.3333, 0.6667, 0.1743], ["C", 0.3333, 0.1667, 0.1743], ["C", 0.5, 0.5, 0.1743], ["C", 0.6667, 0.8333, 0.1743], ["C", 0.5, 1.0, 0.1743], ["C", 0.6667, 0.3333, 0.1743], ["C", 0.8333, 0.6667, 0.1743], ["C", 0.8333, 0.1667, 0.1743], ["Si", 1.0, 0.5, 0.2147], ["Si", 0.1667, 0.8333, 0.2147], ["Si", 0.0, 0.0, 0.2147], ["Si", 0.1667, 0.3333, 0.2147], ["Si", 0.3333, 0.6667, 0.2147], ["Si", 0.3333, 0.1667, 0.2147], ["Si", 0.5, 0.5, 0.2147], ["Si", 0.6667, 0.8333, 0.2147], ["Si", 0.5, 1.0, 0.2147], ["Si", 0.6667, 0.3333, 0.2147], ["Si", 0.8333, 0.6667, 0.2147], ["Si", 0.8333, 0.1667, 0.2147], ["C", 0.1667, 0.6667, 0.2282], ["C", 0.3333, 0.0, 0.2282], ["C", 0.1667, 0.1667, 0.2282], ["C", 0.3333, 0.5, 0.2282], ["C", 0.5, 0.8333, 0.2282], ["C", 0.5, 0.3333, 0.2282], ["C", 0.6667, 0.6667, 0.2282], ["C", 0.8333, 0.0, 0.2282], ["C", 0.6667, 0.1667, 0.2282], ["C", 0.8333, 0.5, 0.2282], ["C", 0.0, 0.8333, 0.2282], ["C", 0.0, 0.3333, 0.2282], ["H", 0.1667, 0.6667, 0.251], ["H", 0.3333, 0.0, 0.251], ["H", 0.1667, 0.1667, 0.251], ["H", 0.3333, 0.5, 0.251], ["H", 0.5, 0.8333, 0.251], ["H", 0.5, 0.3333, 0.251], ["H", 0.6667, 0.6667, 0.251], ["H", 0.8333, 0.0, 0.251], ["H", 0.6667, 0.1667, 0.251], ["H", 0.8333, 0.5, 0.251], ["H", 0.0, 0.8333, 0.251], ["H", 0.0, 0.3333, 0.251], ["O", 0.9101, 0.6913, 0.742], ["O", 0.0931, 0.2576, 0.908], ["Y", 0.4798, 0.9534, 0.7235], ["Y", 0.9107, 0.2263, 0.7126], ["Y", 0.6309, 0.6543, 0.6491], ["O", 0.9242, 0.2005, 0.857], ["O", 0.3981, 0.247, 0.6823], ["Y", 0.1855, 0.6901, 0.9399], ["Y", 0.9863, 0.6358, 0.8186], ["O", 0.0044, 0.478, 0.7187], ["O", 0.8201, 0.679, 0.6207], ["O", 0.3306, 0.164, 0.9658], ["Ga", 0.0512, 0.7961, 0.8838], ["Ga", 0.4953, 0.9503, 0.8112], ["O", 0.7864, 0.2145, 0.6738], ["Y", 0.24, 0.5239, 0.7014], ["O", 0.4763, 0.8898, 0.7737], ["Y", 0.6558, 0.1092, 0.9293], ["O", 0.2754, 0.9756, 0.735], ["Ga", 0.1387, 0.127, 0.8941], ["O", 0.4923, 0.4992, 0.9642], ["O", 0.577, 0.8863, 0.9112], ["O", 0.8974, 0.3244, 0.9192], ["O", 0.0056, 0.018, 0.6193], ["O", 0.2876, 0.6286, 0.9031], ["Y", 0.8455, 0.4565, 0.7523], ["O", 0.655, 0.8324, 0.6189], ["O", 0.6356, 0.6853, 0.7392], ["O", 0.6541, 0.3235, 0.9651], ["O", 0.6826, 0.1169, 0.8123], ["O", 0.2445, 0.8793, 0.8745], ["Y", 0.9232, 0.9356, 0.832], ["O", 0.105, 0.3134, 0.6786], ["O", 0.0096, 0.5081, 0.965], ["O", 0.0059, 0.5246, 0.6187], ["O", 0.1608, 0.7288, 0.7859], ["Ga", 0.3783, 0.5746, 0.8173], ["O", 0.9072, 0.7177, 0.8553], ["O", 0.0612, 0.8996, 0.6914], ["Ga", 0.7543, 0.2082, 0.8479], ["O", 0.7869, 0.8824, 0.6703], ["O", 0.4257, 0.541, 0.6765], ["O", 0.5243, 0.5414, 0.8051], ["O", 0.6659, 0.6135, 0.9114], ["O", 0.4309, 0.767, 0.831], ["O", 0.7548, 0.8733, 0.8014], ["Y", 0.422, 0.8275, 0.8765], ["O", 0.1496, 0.3391, 0.6184], ["Y", 0.5323, 0.473, 0.7153], ["Y", 0.4981, 0.67, 0.9332], ["O", 0.1617, 0.8455, 0.6202], ["O", 0.8405, 0.661, 0.9651], ["Y", 0.0503, 0.4194, 0.8834], ["O", 0.3436, 0.6689, 0.9654], ["O", 0.3442, 0.1784, 0.6216], ["O", 0.2727, 0.534, 0.7835], ["O", 0.0004, 0.6346, 0.9067], ["O", 0.833, 0.1598, 0.9639], ["O", 0.01, 0.1468, 0.8033], ["O", 0.9212, 0.2899, 0.7616], ["Y", 0.7066, 0.4904, 0.873], ["O", 0.865, 0.4172, 0.8543], ["O", 0.0131, 0.0984, 0.735], ["Y", 0.3025, 0.3402, 0.6485], ["O", 0.6663, 0.3298, 0.6203], ["O", 0.8317, 0.1644, 0.6182], ["Y", 0.2088, 0.1206, 0.7125], ["Y", 0.8248, 0.8132, 0.7118], ["Y", 0.1018, 0.7343, 0.7151], ["Ga", 0.0954, 0.2516, 0.8357], ["Y", 0.3095, 0.8016, 0.6447], ["O", 0.6443, 0.3273, 0.9081], ["O", 0.1664, 0.8391, 0.9651], ["Y", 0.9882, 0.8566, 0.6457], ["O", 0.7217, 0.6087, 0.6875], ["O", 0.1646, 0.341, 0.9651], ["Y", 0.7887, 0.0651, 0.7761], ["O", 0.9988, 0.8405, 0.8026], ["O", 0.5118, 0.0081, 0.9637], ["Y", 0.6947, 0.0047, 0.6505], ["O", 0.99, 0.0022, 0.9646], ["O", 0.7074, 0.0403, 0.7311], ["O", 0.384, 0.04, 0.8146], ["O", 0.3074, 0.7215, 0.7301], ["Y", 0.5191, 0.3343, 0.796], ["O", 0.3422, 0.6641, 0.6186], ["O", 0.4845, 0.486, 0.6192], ["Y", 0.1553, 0.2987, 0.767], ["Y", 0.7333, 0.6852, 0.7791], ["Y", 0.8538, 0.8291, 0.9373], ["Y", 0.2123, 0.9686, 0.7815], ["Y", 0.9739, 0.3517, 0.6445], ["O", 0.3299, 0.1919, 0.8999], ["Y", 0.8249, 0.48, 0.9373], ["O", 0.5027, 0.0043, 0.6202], ["O", 0.1454, 0.1222, 0.853], ["O", 0.4823, 0.9692, 0.676], ["Y", 0.3927, 0.1281, 0.8602], ["O", 0.7937, 0.5163, 0.7958], ["O", 0.6715, 0.8188, 0.9637], ["Ga", 0.3045, 0.7074, 0.7694], ["O", 0.2933, 0.2071, 0.781], ["O", 0.1756, 0.666, 0.6776], ["O", 0.2907, 0.3698, 0.7283], ["O", 0.6115, 0.3788, 0.7502], ["Ga", 0.0065, 0.2665, 0.9427], ["O", 0.2198, 0.4463, 0.8422], ["O", 0.5476, 0.339, 0.8438], ["Y", 0.5197, 0.185, 0.6505], ["O", 0.5784, 0.0807, 0.8677], ["O", 0.0073, 0.9305, 0.8997], ["Y", 0.4641, 0.3155, 0.9366]]}, "structure_after_r2scan": {"lattice_angstrom": [[9.228, 5.328, 0.0], [-9.228, 5.328, 0.0], [0.0, 0.0, 46.904]], "sites_fractional": [["Si", 0.0, 0.5059, 0.5845], ["Si", 0.1652, 0.8347, 0.5843], ["Si", 0.0002, 0.0049, 0.5847], ["Si", 0.1625, 0.335, 0.5836], ["Si", 0.3341, 0.6644, 0.5837], ["Si", 0.3347, 0.1679, 0.5855], ["Si", 0.495, 0.4951, 0.5838], ["Si", 0.6632, 0.8317, 0.5839], ["Si", 0.5008, 0.0003, 0.5842], ["Si", 0.6675, 0.3344, 0.5853], ["Si", 0.8291, 0.6666, 0.5849], ["Si", 0.8321, 0.1665, 0.5834], ["C", 0.1682, 0.6696, 0.571], ["C", 0.3332, 0.001, 0.5718], ["C", 0.1682, 0.1692, 0.5715], ["C", 0.3311, 0.4981, 0.5703], ["C", 0.499, 0.834, 0.5706], ["C", 0.5, 0.3319, 0.5711], ["C", 0.6627, 0.6645, 0.5712], ["C", 0.8319, 0.9993, 0.5709], ["C", 0.6658, 0.1672, 0.571], ["C", 0.8317, 0.5019, 0.5714], ["C", 0.998, 0.8345, 0.5717], ["C", 0.9973, 0.3355, 0.5707], ["Si", 0.167, 0.6673, 0.5307], ["Si", 0.3334, 0.0003, 0.531], ["Si", 0.1674, 0.1672, 0.5309], ["Si", 0.3329, 0.4995, 0.5304], ["Si", 0.4998, 0.8336, 0.5305], ["Si", 0.4999, 0.3328, 0.5309], ["Si", 0.6659, 0.666, 0.5307], ["Si", 0.833, 0.9997, 0.5307], ["Si", 0.6663, 0.1667, 0.5307], ["Si", 0.8327, 0.5002, 0.531], ["Si", 0.9994, 0.8332, 0.531], ["Si", 0.9994, 0.3338, 0.5306], ["C", 0.1667, 0.5, 0.5173], ["C", 0.3333, 0.8333, 0.5173], ["C", 0.1667, 1.0, 0.5173], ["C", 0.3333, 0.3333, 0.5173], ["C", 0.5, 0.6667, 0.5173], ["C", 0.5, 0.1667, 0.5173], ["C", 0.6667, 0.5, 0.5173], ["C", 0.8333, 0.8333, 0.5173], ["C", 0.6667, 1.0, 0.5173], ["C", 0.8333, 0.3333, 0.5173], ["C", 0.0, 0.6667, 0.5173], ["C", 0.0, 0.1667, 0.5173], ["Si", 0.1667, 0.5, 0.4769], ["Si", 0.3333, 0.8333, 0.4769], ["Si", 0.1667, 1.0, 0.4769], ["Si", 0.3333, 0.3333, 0.4769], ["Si", 0.5, 0.6667, 0.4769], ["Si", 0.5, 0.1667, 0.4769], ["Si", 0.6667, 0.5, 0.4769], ["Si", 0.8333, 0.8333, 0.4769], ["Si", 0.6667, 1.0, 0.4769], ["Si", 0.8333, 0.3333, 0.4769], ["Si", 0.0, 0.6667, 0.4769], ["Si", 0.0, 0.1667, 0.4769], ["C", 0.1667, 0.6667, 0.4634], ["C", 0.3333, 0.0, 0.4634], ["C", 0.1667, 0.1667, 0.4634], ["C", 0.3333, 0.5, 0.4634], ["C", 0.5, 0.8333, 0.4634], ["C", 0.5, 0.3333, 0.4634], ["C", 0.6667, 0.6667, 0.4634], ["C", 0.8333, 0.0, 0.4634], ["C", 0.6667, 0.1667, 0.4634], ["C", 0.8333, 0.5, 0.4634], ["C", 0.0, 0.8333, 0.4634], ["C", 0.0, 0.3333, 0.4634], ["Si", 0.1667, 0.6667, 0.4232], ["Si", 0.3333, 0.0, 0.4232], ["Si", 0.1667, 0.1667, 0.4232], ["Si", 0.3333, 0.5, 0.4232], ["Si", 0.5, 0.8333, 0.4232], ["Si", 0.5, 0.3333, 0.4232], ["Si", 0.6667, 0.6667, 0.4232], ["Si", 0.8333, 0.0, 0.4232], ["Si", 0.6667, 0.1667, 0.4232], ["Si", 0.8333, 0.5, 0.4232], ["Si", 0.0, 0.8333, 0.4232], ["Si", 0.0, 0.3333, 0.4232], ["C", 1.0, 0.5, 0.4099], ["C", 0.1667, 0.8333, 0.4099], ["C", 0.0, 0.0, 0.4099], ["C", 0.1667, 0.3333, 0.4099], ["C", 0.3333, 0.6667, 0.4099], ["C", 0.3333, 0.1667, 0.4099], ["C", 0.5, 0.5, 0.4099], ["C", 0.6667, 0.8333, 0.4099], ["C", 0.5, 1.0, 0.4099], ["C", 0.6667, 0.3333, 0.4099], ["C", 0.8333, 0.6667, 0.4099], ["C", 0.8333, 0.1667, 0.4099], ["Si", 1.0, 0.5, 0.3695], ["Si", 0.1667, 0.8333, 0.3695], ["Si", 0.0, 0.0, 0.3695], ["Si", 0.1667, 0.3333, 0.3695], ["Si", 0.3333, 0.6667, 0.3695], ["Si", 0.3333, 0.1667, 0.3695], ["Si", 0.5, 0.5, 0.3695], ["Si", 0.6667, 0.8333, 0.3695], ["Si", 0.5, 1.0, 0.3695], ["Si", 0.6667, 0.3333, 0.3695], ["Si", 0.8333, 0.6667, 0.3695], ["Si", 0.8333, 0.1667, 0.3695], ["C", 0.1667, 0.6667, 0.3561], ["C", 0.3333, 0.0, 0.3561], ["C", 0.1667, 0.1667, 0.3561], ["C", 0.3333, 0.5, 0.3561], ["C", 0.5, 0.8333, 0.3561], ["C", 0.5, 0.3333, 0.3561], ["C", 0.6667, 0.6667, 0.3561], ["C", 0.8333, 0.0, 0.3561], ["C", 0.6667, 0.1667, 0.3561], ["C", 0.8333, 0.5, 0.3561], ["C", 0.0, 0.8333, 0.3561], ["C", 0.0, 0.3333, 0.3561], ["H", 0.1667, 0.6667, 0.3333], ["H", 0.3333, 0.0, 0.3333], ["H", 0.1667, 0.1667, 0.3333], ["H", 0.3333, 0.5, 0.3333], ["H", 0.5, 0.8333, 0.3333], ["H", 0.5, 0.3333, 0.3333], ["H", 0.6667, 0.6667, 0.3333], ["H", 0.8333, 0.0, 0.3333], ["H", 0.6667, 0.1667, 0.3333], ["H", 0.8333, 0.5, 0.3333], ["H", 0.0, 0.8333, 0.3333], ["H", 0.0, 0.3333, 0.3333], ["Si", 0.0046, 0.5009, 0.0008], ["Si", 0.1677, 0.8364, 0.9991], ["Si", 0.0007, 0.005, 0.9987], ["Si", 0.1682, 0.3346, 0.0002], ["Si", 0.3382, 0.6672, 0.001], ["Si", 0.331, 0.1634, 0.0], ["Si", 0.4993, 0.4973, 0.9998], ["Si", 0.6693, 0.8305, 0.9994], ["Si", 0.5002, 0.9995, 0.9984], ["Si", 0.664, 0.3289, 0.001], ["Si", 0.8355, 0.664, 0.0002], ["Si", 0.8312, 0.1629, 0.001], ["C", 0.17, 0.6687, 0.0132], ["C", 0.3345, 0.9989, 0.0131], ["C", 0.1663, 0.1671, 0.0133], ["C", 0.3347, 0.4995, 0.0135], ["C", 0.504, 0.8345, 0.0127], ["C", 0.4993, 0.3319, 0.0135], ["C", 0.6676, 0.6638, 0.0129], ["C", 0.8329, 0.998, 0.0134], ["C", 0.6659, 0.1643, 0.0134], ["C", 0.8344, 0.4975, 0.0131], ["C", 1.0, 0.8355, 0.0123], ["C", 0.9994, 0.3317, 0.0133], ["Si", 0.1675, 0.6674, 0.0536], ["Si", 0.3336, 0.9995, 0.0533], ["Si", 0.1662, 0.1663, 0.0535], ["Si", 0.3336, 0.4996, 0.0537], ["Si", 0.501, 0.834, 0.0533], ["Si", 0.4997, 0.3331, 0.0536], ["Si", 0.6667, 0.6661, 0.0534], ["Si", 0.8331, 0.9992, 0.0536], ["Si", 0.6661, 0.1658, 0.0537], ["Si", 0.8334, 0.4994, 0.0537], ["Si", 0.0001, 0.8344, 0.0531], ["Si", 0.9997, 0.3329, 0.0537], ["C", 0.1667, 0.5, 0.067], ["C", 0.3333, 0.8333, 0.067], ["C", 0.1667, 1.0, 0.067], ["C", 0.3333, 0.3333, 0.067], ["C", 0.5, 0.6667, 0.067], ["C", 0.5, 0.1667, 0.067], ["C", 0.6667, 0.5, 0.067], ["C", 0.8333, 0.8333, 0.067], ["C", 0.6667, 1.0, 0.067], ["C", 0.8333, 0.3333, 0.067], ["C", 0.0, 0.6667, 0.067], ["C", 0.0, 0.1667, 0.067], ["Si", 0.1667, 0.5, 0.1074], ["Si", 0.3333, 0.8333, 0.1074], ["Si", 0.1667, 1.0, 0.1074], ["Si", 0.3333, 0.3333, 0.1074], ["Si", 0.5, 0.6667, 0.1074], ["Si", 0.5, 0.1667, 0.1074], ["Si", 0.6667, 0.5, 0.1074], ["Si", 0.8333, 0.8333, 0.1074], ["Si", 0.6667, 1.0, 0.1074], ["Si", 0.8333, 0.3333, 0.1074], ["Si", 0.0, 0.6667, 0.1074], ["Si", 0.0, 0.1667, 0.1074], ["C", 0.1667, 0.6667, 0.1208], ["C", 0.3333, 0.0, 0.1208], ["C", 0.1667, 0.1667, 0.1208], ["C", 0.3333, 0.5, 0.1208], ["C", 0.5, 0.8333, 0.1208], ["C", 0.5, 0.3333, 0.1208], ["C", 0.6667, 0.6667, 0.1208], ["C", 0.8333, 0.0, 0.1208], ["C", 0.6667, 0.1667, 0.1208], ["C", 0.8333, 0.5, 0.1208], ["C", 0.0, 0.8333, 0.1208], ["C", 0.0, 0.3333, 0.1208], ["Si", 0.1667, 0.6667, 0.1611], ["Si", 0.3333, 0.0, 0.1611], ["Si", 0.1667, 0.1667, 0.1611], ["Si", 0.3333, 0.5, 0.1611], ["Si", 0.5, 0.8333, 0.1611], ["Si", 0.5, 0.3333, 0.1611], ["Si", 0.6667, 0.6667, 0.1611], ["Si", 0.8333, 0.0, 0.1611], ["Si", 0.6667, 0.1667, 0.1611], ["Si", 0.8333, 0.5, 0.1611], ["Si", 0.0, 0.8333, 0.1611], ["Si", 0.0, 0.3333, 0.1611], ["C", 1.0, 0.5, 0.1743], ["C", 0.1667, 0.8333, 0.1743], ["C", 0.0, 0.0, 0.1743], ["C", 0.1667, 0.3333, 0.1743], ["C", 0.3333, 0.6667, 0.1743], ["C", 0.3333, 0.1667, 0.1743], ["C", 0.5, 0.5, 0.1743], ["C", 0.6667, 0.8333, 0.1743], ["C", 0.5, 1.0, 0.1743], ["C", 0.6667, 0.3333, 0.1743], ["C", 0.8333, 0.6667, 0.1743], ["C", 0.8333, 0.1667, 0.1743], ["Si", 1.0, 0.5, 0.2147], ["Si", 0.1667, 0.8333, 0.2147], ["Si", 0.0, 0.0, 0.2147], ["Si", 0.1667, 0.3333, 0.2147], ["Si", 0.3333, 0.6667, 0.2147], ["Si", 0.3333, 0.1667, 0.2147], ["Si", 0.5, 0.5, 0.2147], ["Si", 0.6667, 0.8333, 0.2147], ["Si", 0.5, 1.0, 0.2147], ["Si", 0.6667, 0.3333, 0.2147], ["Si", 0.8333, 0.6667, 0.2147], ["Si", 0.8333, 0.1667, 0.2147], ["C", 0.1667, 0.6667, 0.2282], ["C", 0.3333, 0.0, 0.2282], ["C", 0.1667, 0.1667, 0.2282], ["C", 0.3333, 0.5, 0.2282], ["C", 0.5, 0.8333, 0.2282], ["C", 0.5, 0.3333, 0.2282], ["C", 0.6667, 0.6667, 0.2282], ["C", 0.8333, 0.0, 0.2282], ["C", 0.6667, 0.1667, 0.2282], ["C", 0.8333, 0.5, 0.2282], ["C", 0.0, 0.8333, 0.2282], ["C", 0.0, 0.3333, 0.2282], ["H", 0.1667, 0.6667, 0.251], ["H", 0.3333, 0.0, 0.251], ["H", 0.1667, 0.1667, 0.251], ["H", 0.3333, 0.5, 0.251], ["H", 0.5, 0.8333, 0.251], ["H", 0.5, 0.3333, 0.251], ["H", 0.6667, 0.6667, 0.251], ["H", 0.8333, 0.0, 0.251], ["H", 0.6667, 0.1667, 0.251], ["H", 0.8333, 0.5, 0.251], ["H", 0.0, 0.8333, 0.251], ["H", 0.0, 0.3333, 0.251], ["O", 0.9125, 0.6817, 0.7407], ["O", 0.0905, 0.2272, 0.9096], ["Y", 0.486, 0.9364, 0.7231], ["Y", 0.9188, 0.2192, 0.7133], ["Y", 0.6333, 0.6467, 0.6482], ["O", 0.9423, 0.1946, 0.8581], ["O", 0.401, 0.235, 0.6825], ["Y", 0.1924, 0.6872, 0.9405], ["Y", 0.9961, 0.6106, 0.8206], ["O", 0.0091, 0.4654, 0.7182], ["O", 0.8215, 0.6749, 0.6202], ["O", 0.3276, 0.1617, 0.9659], ["Ga", 0.0632, 0.7793, 0.8843], ["Ga", 0.5129, 0.9441, 0.8125], ["O", 0.7943, 0.2043, 0.675], ["Y", 0.2483, 0.5118, 0.7009], ["O", 0.4214, 0.8709, 0.7772], ["Y", 0.6628, 0.103, 0.9305], ["O", 0.2854, 0.9619, 0.7331], ["Ga", 0.1495, 0.1068, 0.8962], ["O", 0.4948, 0.4946, 0.9644], ["O", 0.588, 0.8803, 0.9117], ["O", 0.9035, 0.305, 0.921], ["O", 0.0056, 0.0146, 0.6195], ["O", 0.3003, 0.6197, 0.9041], ["Y", 0.8821, 0.4603, 0.7559], ["O", 0.6556, 0.8266, 0.6189], ["O", 0.6309, 0.6722, 0.7363], ["O", 0.6575, 0.3215, 0.9656], ["O", 0.7079, 0.0881, 0.8122], ["O", 0.2587, 0.8666, 0.8758], ["Y", 0.9602, 0.9181, 0.8302], ["O", 0.1091, 0.301, 0.6789], ["O", 0.0154, 0.5112, 0.9655], ["O", 0.0048, 0.5178, 0.6188], ["O", 0.1009, 0.6358, 0.7777], ["Ga", 0.3911, 0.5639, 0.8185], ["O", 0.9193, 0.7049, 0.8558], ["O", 0.0664, 0.8886, 0.6908], ["Ga", 0.771, 0.192, 0.848], ["O", 0.7892, 0.8724, 0.6703], ["O", 0.4305, 0.528, 0.6763], ["O", 0.5318, 0.5262, 0.806], ["O", 0.6794, 0.6098, 0.9113], ["O", 0.4508, 0.7598, 0.8314], ["O", 0.8043, 0.8554, 0.7962], ["Y", 0.4352, 0.8142, 0.8773], ["O", 0.1522, 0.3374, 0.6187], ["Y", 0.539, 0.4571, 0.714], ["Y", 0.5012, 0.6631, 0.9345], ["O", 0.1642, 0.8408, 0.6201], ["O", 0.8413, 0.6559, 0.9648], ["Y", 0.0547, 0.4018, 0.887], ["O", 0.3492, 0.6692, 0.9657], ["O", 0.3448, 0.1726, 0.6213], ["O", 0.2921, 0.5236, 0.7841], ["O", 0.0085, 0.6104, 0.9054], ["O", 0.8289, 0.1547, 0.9654], ["O", 0.0401, 0.1389, 0.8046], ["O", 0.9515, 0.2862, 0.7628], ["Y", 0.7186, 0.4829, 0.8744], ["O", 0.8732, 0.4003, 0.8543], ["O", 0.0186, 0.087, 0.7364], ["Y", 0.3035, 0.3298, 0.6477], ["O", 0.6653, 0.3276, 0.6202], ["O", 0.8325, 0.1646, 0.6185], ["Y", 0.2134, 0.1072, 0.7126], ["Y", 0.8282, 0.7951, 0.7108], ["Y", 0.108, 0.7227, 0.7144], ["Ga", 0.1115, 0.2401, 0.838], ["Y", 0.3113, 0.795, 0.6445], ["O", 0.6514, 0.3151, 0.9084], ["O", 0.1644, 0.8346, 0.9644], ["Y", 0.9908, 0.851, 0.6448], ["O", 0.7251, 0.5945, 0.686], ["O", 0.165, 0.342, 0.9654], ["Y", 0.8306, 0.0573, 0.7757], ["O", 0.082, 0.8441, 0.8095], ["O", 0.51, 0.0057, 0.9636], ["Y", 0.7011, 0.9984, 0.6501], ["O", 0.99, 0.0174, 0.9633], ["O", 0.7107, 0.0391, 0.7353], ["O", 0.4266, 0.0608, 0.8158], ["O", 0.3144, 0.7052, 0.73], ["Y", 0.5373, 0.3224, 0.7986], ["O", 0.3422, 0.66, 0.6183], ["O", 0.483, 0.4812, 0.6189], ["Y", 0.1783, 0.2909, 0.7679], ["Y", 0.7222, 0.6477, 0.7752], ["Y", 0.8558, 0.8223, 0.9376], ["Y", 0.2597, 0.9683, 0.7813], ["Y", 0.9783, 0.3491, 0.6451], ["O", 0.3407, 0.1767, 0.9019], ["Y", 0.8331, 0.47, 0.9383], ["O", 0.5029, 0.9992, 0.6201], ["O", 0.1593, 0.109, 0.8551], ["O", 0.4896, 0.954, 0.6765], ["Y", 0.4128, 0.1225, 0.8627], ["O", 0.8018, 0.5077, 0.7988], ["O", 0.6766, 0.8176, 0.964], ["Ga", 0.2842, 0.6748, 0.7687], ["O", 0.3177, 0.1943, 0.7786], ["O", 0.1816, 0.6527, 0.6773], ["O", 0.2976, 0.3568, 0.7279], ["O", 0.6358, 0.3988, 0.7531], ["Ga", 0.0058, 0.2227, 0.9451], ["O", 0.2344, 0.4369, 0.8429], ["O", 0.554, 0.3353, 0.8463], ["Y", 0.5212, 0.1775, 0.6492], ["O", 0.5931, 0.0672, 0.8663], ["O", 0.0209, 0.9102, 0.9018], ["Y", 0.4719, 0.3095, 0.938]]}, "definitions": "The barrier for holes is the channel's valence edge less the insulator's, and that for electrons is the insulator's conduction edge less the channel's. By our own rule, the glass's valence edge passes over one filled level for every 20 anions, which in oxides usually puts it 0.2 to 0.7 eV under the highest, and with nitrogen can put it further. Its conduction edge passes over up to as many empty levels that are spread over fewer than ten atoms.", "run_times": ["r²SCAN and HSE06 on the channel's crystal (8 atoms): 8 s on 16 vCPUs (Intel Xeon).", "melt, quench and vibrations of the glass with PET-MAD, 6 runs (100 atoms): 1,269 to 1,953 s each on 4 vCPUs (AMD EPYC).", "r²SCAN relaxation of the glass in the DFT code, 6 runs (100 atoms): 99 to 642 s each on 16 vCPUs (AMD EPYC, Intel Xeon).", "levels of the glass in the DFT code, once with HSE06 and twice with dielectric-dependent PBE0, 6 runs (100 atoms): 203 to 307 s each on 16 vCPUs (AMD EPYC).", "melt and quench of the insulator on the channel with PET-MAD, 10 runs (280 atoms): 1,130 to 2,402 s each on 16 vCPUs (AMD EPYC).", "r²SCAN relaxation of the stack in the DFT code, 10 runs (376 atoms): 203 to 528 s each on 16 vCPUs (AMD EPYC, Intel Xeon)."]}